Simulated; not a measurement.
{"formula": "CsK2CuF6", "space_group": "P2_1/c", "property": "magnetic ground state among collinear orders", "method": {"name": "r²SCAN", "program": "dft", "known_error": "On insulators without a U in our tests, it told rightly whether a magnet has a net moment or is an antiferromagnet in 124 of 135, missed measured ordered moments by 0.4 μB on average, and gave an order to 9 of 22 that really have none. Its competing phases and elements may have used any of our builds. Put on one zero, their energies agreed within 0.13 meV per atom in nine of ten, but about one magnetic run in fifty ended in another state."}, "notes": ["The moments are spins alone, and a site's is that within a sphere whose radius is about 0.4 of its atom's shortest bond.", "A label such as F1 counts that element's sites, in the structure's order."], "caution": "Some of these results are doubtful; see the notes after them.", "values": {"magnetic_order": "antiferromagnetic", "kind_of_order_is_decided_in_this_method": true, "net_moment_μB_per_formula_unit": 0.0, "site_moments_μB": {"Cu": [1.22, -1.22], "F1": [0.12, -0.12], "F2": [0.13, -0.13], "F3": [0.13, -0.13]}, "list_of_orders": [{"order": "the ground state's order (spins opposed in none of the Cu–Cu pairs at 6.17 Å, half at 6.22 Å and all at 6.74 Å)", "energy_meV_per_magnetic_atom": -0.6}, {"order": "spins opposed in all of the Cu–Cu pairs at 6.17 Å, none at 6.22 Å and none at 6.74 Å", "energy_meV_per_magnetic_atom": -0.6}, {"order": "spins opposed in all of the Cu–Cu pairs at 6.17 Å, half at 6.22 Å and none at 6.74 Å", "energy_meV_per_magnetic_atom": -0.5}, {"order": "spins opposed in all of the Cu–Cu pairs at 6.17 Å, all at 6.22 Å and none at 6.74 Å", "energy_meV_per_magnetic_atom": -0.5}, {"order": "parallel spins", "energy_meV_per_magnetic_atom": 0}]}, "structure": {"cell": {"a": 6.165, "b": 6.739, "c": 10.456, "beta": 124.89}, "sites": [["Cs", "2a", 0, 0, 0], ["K", "4e", 0.2211, 0.0216, 0.7283], ["Cu", "2d", 0.5, 0, 0.5], ["F", "4e", 0.2295, 0.1519, 0.486], ["F", "4e", 0.2403, 0.6959, 0.87], ["F", "4e", 0.4437, 0.1318, 0.3224]], "relaxed_in": "r²SCAN", "starting_structure": "a calculated one from the Alexandria database"}, "ground_state": {"method": "r²SCAN", "program": "dft", "energy_above_hull_meV_per_atom": 48}, "notes_on_the_results": {"notes": ["By their coarse meshes of k-points, the list's energies can be several meV off.", "The lowest orders that were compared lie within 1 meV per magnetic atom of each other, so in this method the crystal would order only below about 10 K, if at all, unless other pairs of spins couple more strongly.", "Spins are parallel out to 6.17 Å, and opposed in half of the Cu–Cu pairs at 6.22 Å and in half at 6.31 Å. The spins form alternating (011) layers, 5.3 Å apart. With its spins parallel, the net moment is 2.00 μB per formula unit, which counts the spin outside the spheres too.", "This is the lowest state found from nine collinear starts. The list's distances and energies, per Cu, are from rougher runs with fewer k-points, on the structure relaxed from parallel spins. With the full k-points, and relaxed only where that promised a gain, this state lies 0.6 meV per Cu below parallel spins. Relaxing this order promised next to no gain, so its structure is the one to which the parallel start relaxed. The list leaves out further states, from +0.1 up.", "Without a U, the gap in r²SCAN of a compound with moments on an open d shell can be several times too narrow."]}}